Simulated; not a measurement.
{"formula": "Y3ScAu4", "space_group": "P4/mmm", "property": "orbital make-up of the electronic states", "method": {"name": "r²SCAN, with Löwdin's projections of the states", "program": "our DFT code", "known_error": "In our tests on 61 crystals, our DFT code and VASP agreed within 0.05 eV on a centre and 1 point on a share nine times in ten, but another choice of orbitals often changes a share by 10 to 60% of itself, and typically moves a centre by 0.1 eV, or by 0.3 for an early metal's d and 0.7 for a metal's p."}, "notes": ["Our DFT code projects the states on free atoms' orbitals, made orthogonal by Löwdin's method, and our own script averages over energy, so counts and shares are approximate.", "A shell's centre is the mean energy of the middle 80% of its filled states, over all its element's atoms, and its marks are the means around their 10% and 90% points. Its count includes its share of the bonds, so a formally empty shell has one too.", "Energies are from the Fermi level, and states are counted down to −12 eV, or −17 for Y 4d and Sc 3d. A shell may have gaps between its marks, so its centre is a mean and needn't be a level. Weight in a distant band can pull a mark far out, and the centre too.", "Densities of states are of both spins, and are converged to about 5%, except beside narrow peaks and in dips. Those at the Fermi level are averaged over about 0.1 eV, so beside a steep edge they take in its tail.", "The rest of the states lies in shells that aren't named, such as most elements' outer s, or in no orbital, as between the atoms. Most metals' empty p shells aren't projected on, so their neighbours' counts and shares take in part of that weight.", "The d shells of Y and Sc are wide enough to take in part of the neighbours' states, so their weight in the filled states and at the Fermi level can be too high.", "These states are calculated without spin–orbit coupling, which would split Au 5d."], "values": {"filled_shells": {"Y 4d": {"electrons_per_atom": 2.1, "centre_eV": -2.63, "lower_mark_eV": -5.7, "upper_mark_eV": -0.3}, "Sc 3d": {"electrons_per_atom": 1.8, "centre_eV": -2.36, "lower_mark_eV": -5.7, "upper_mark_eV": -0.2}, "Au 5d": {"electrons_per_atom": 9.6, "centre_eV": -5.08, "lower_mark_eV": -5.8, "upper_mark_eV": -4.1}}, "states_at_the_fermi_level_per_eV_per_atom": 0.56, "mean_states_per_eV_per_atom_in_ranges_from_the_fermi_level": {"−1.5 to 0 eV": 0.56, "−0.3 to 0 eV": 0.58, "0 to 0.3 eV": 0.58, "0 to 1.5 eV": 0.91}, "shares_at_the_fermi_level_percent": {"Y 4d": 44, "Sc 3d": 18, "Au 5d": 7, "the rest": 31}, "states_at_the_fermi_level_per_eV_per_atom_of_its_element": {"Y 4d": 0.65, "Sc 3d": 0.79, "Au 5d": 0.079}}, "structure": {"cell": {"a": 3.526, "c": 14.214}, "sites": [["Y", "1a", 0, 0, 0], ["Y", "2g", 0, 0, 0.2569], ["Sc", "1b", 0, 0, 0.5], ["Au", "2h", 0.5, 0.5, 0.1275], ["Au", "2h", 0.5, 0.5, 0.3904]], "relaxed_in": "r²SCAN", "starting_structure": "a calculated one from the Alexandria database"}, "ground_state": {"method": "r²SCAN", "program": "our DFT code", "energy_above_hull_meV_per_atom": 40, "magnetic_order": "none"}, "notes_on_the_results": {"notes": ["Within 1.5 eV of the Fermi level the density of states, per eV and atom and averaged over about 0.1 eV, is highest (1.40) at +0.80 eV. It stays above half of that from +0.33 to +1.03 eV. Within 1.5 eV of the Fermi level it is lowest (0.33) at the lower end of that range."]}, "run_times": {"this_property": ["Our DFT code, r²SCAN single point with density of states (8 atoms, 300 k-points, 1,805-point k-mesh for the density of states): 15 s on 16 vCPUs (AMD EPYC)."]}}